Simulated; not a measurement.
{"formula": "CuI", "space_group": "F-43m", "property": "relaxed structure and ground state", "method": {"name": "optB88-vdW", "program": "VASP 6.6.1", "in_general": "The crystal is relaxed with density functional theory in VASP, a plane-wave PAW code, using optB88-vdW, a nonlocal van der Waals functional, with spin. DFT starts from a learned potential's guess (PET-MAD or PET-OMat) where that lies near the starting structure, and from the starting structure too where the guess goes far. A few collinear magnetic orders are tried wherever a moment survives, and the relaxation keeps the starting symmetry unless such an order lowers it. All this is at 0 K, for perfectly ordered crystals, without zero-point energy, spin–orbit coupling or a Hubbard U. VASP gives the energies, forces and stresses, and our own optimiser moves the atoms and the cell, with the stress corrected for the finite cutoff.", "caveats": ["Spin–orbit coupling, which is left out, may narrow this gap. In our tests on 207 iodides, pooled over methods from PBE and r²SCAN to hybrids and G₀W₀, it took 0.2 eV off the gap in the median, and up to 0.5."]}, "structure": {"cell": {"a": 6.071}, "sites": [["Cu", "4a", 0, 0, 0], ["I", "4c", 0.25, 0.25, 0.25]], "relaxed_in": "optB88-vdW", "starting_structure": "a measured one from the Crystallography Open Database", "before_relaxation": {"space_group": "F-43m", "cell": {"a": 6.054}, "sites": [["Cu", "4a", 0, 0, 0], ["I", "4c", 0.25, 0.25, 0.25]]}}, "values": {"volume_Å3_per_atom": 27.97, "density_g_per_cm3": 5.65, "formation_energy_eV_per_atom": -0.153, "band_gap_eV": 1.09, "least_direct_gap_eV": 1.09, "magnetic_order": "none"}, "measured": ["Measured at an unlisted temperature: a = 6.054 Å (Hull and Keen, Physical Review B, 1994; COD 9013920). The relaxed volume is 0.8% larger."], "notes_on_the_results": {"notes": ["Relaxed CuI: space group F-43m, 2 atoms in the primitive cell, 27.97 Å³ per atom, 5.65 g/cm³", "Neighbours: Cu has 4 I at 2.63 Å [CuI₄ tetrahedron]. I has 4 Cu at 2.63 Å.", "Formation energy: −0.153 eV per atom, from fcc Cu (space group Fm-3m) and solid I₂ (space group Cmce).", "Magnetism: no moments. No lower state came from starting with parallel or opposed spins.", "Band gap (optB88-vdW): 1.09 eV, direct, at Γ. Spin–orbit coupling, which is left out, may narrow this gap. In our tests on 207 iodides, pooled over methods from PBE and r²SCAN to hybrids and G₀W₀, it took 0.2 eV off the gap in the median, and up to 0.5."]}, "run_times": {"this_calculation": ["VASP, optB88-vdW single point, 4 runs: from 8 s (2 atoms, 4×4×4 k-mesh, light settings) to 26 s (4 atoms, 32 k-points, spin-polarised, light settings) on 16 vCPUs (AMD EPYC), summing to 56 s.", "The learned potential PET-OMat, finite-difference Hessian to precondition DFT's relaxation (2 atoms): 10 s on 4 vCPUs (AMD EPYC).", "VASP, optB88-vdW relaxation (2 atoms, 5×5×5 k-mesh, 3 steps): 20 s on 16 vCPUs (AMD EPYC).", "VASP, optB88-vdW single point with band energies (2 atoms, 6×6×6 k-mesh, bands at 47 k-points): 20 s on 16 vCPUs (AMD EPYC).", "Together these used 26 vCPU-minutes."]}}